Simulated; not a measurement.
{"formula": "Rb3Tl2InCl6", "space_group": "C2/m", "property": "effective masses", "method": {"name": "r²SCAN+rVV10 without spin–orbit coupling or phonons, as the bare bands' conductivity masses, averaged over each edge's carriers at 300 K", "program": "The DFT code and BoltzTraP2 26.3.1", "known_error": "We have no test on bands as narrow as its holes', whose masses depend strongly on the functional, and whose real carriers often hop as small polarons, while in our tests the electrons' masses of 12 semiconductors were 8% off HSE06's."}, "notes": ["A carrier's mass is the harmonic mean over directions.", "The distance to the next band is the least at one k-point, among the states within 0.1 eV of the edge.", "Spin–orbit coupling on its heavy atoms can change the masses markedly.", "Values are capped at 50 mₑ. A heavier mass is only rough, and the interpolation's noise can make it far too light.", "Coordinates of k are in the reciprocal axes of the conventional cell.", "The remaining notes are on the crystal's structure and ground state.", "Without spin–orbit coupling, the gap in r²SCAN+rVV10 of a halide of Tl or Pb is typically about 10% too narrow.", "With spin–orbit coupling a gap in r²SCAN+rVV10 is usually too narrow, so it needn't be nearer the real one than the gap without."], "values": {"electron_mass_mₑ": 0.51, "electron_masses_by_direction_mₑ": {"at 19° from [10−1]": 0.64, "across that direction": 0.46}, "electron_density_of_states_mass_mₑ": 0.5, "effective_density_of_conduction_states_at_300_K_per_cm3": 8.8e+18, "conduction_bottom_at": "zone-boundary point k = (1, 0, −0.5)", "distance_to_the_next_conduction_band_eV": 0.54, "hole_mass_mₑ": 7.6, "hole_masses_by_direction_mₑ": {"along b": 4.3, "along c": 6.5, "normal to the bc plane": "over 50"}, "hole_density_of_states_mass_mₑ": 7.2, "effective_density_of_valence_states_at_300_K_per_cm3": 4.8e+20, "valence_top_at": "zone-boundary point k = (0.5, 0.5, −0.5)", "distance_to_the_next_valence_band_eV": 0.69}, "structure": {"cell": {"a": 19.867, "b": 4.569, "c": 9.11, "beta": 103.04}, "sites": [["Rb", "2a", 0, 0, 0], ["Rb", "4i", 0.3334, 0, 0.666], ["Tl", "4i", 0.3333, 0, 0.1662], ["In", "2c", 0, 0, 0.5], ["Cl", "4i", 0.1654, 0, 0.5861], ["Cl", "4i", 0.1675, 0, 0.0818], ["Cl", "4i", 0.499, 0, 0.2533]], "relaxed_in": "r²SCAN+rVV10", "starting_structure": "a calculated one from the Alexandria database"}, "ground_state": {"method": "r²SCAN+rVV10", "program": "dft", "energy_above_hull_meV_per_atom": 53, "magnetic_order": "none"}, "notes_on_the_results": {"notes": ["Holes, whose edge lies at the zone-boundary point k = (0.5, 0.5, −0.5): 4.31 mₑ along b, 6.52 along c and 91 normal to the bc plane, with a harmonic mean of 7.57. Their density-of-states mass, with all bands and valleys, is 7.17 mₑ. At the edge's own wavevector, the next band lies 0.77 eV lower. Among the states within 0.1 eV of the edge, that vertical distance falls to about 0.69 eV."]}, "run_times": {"this_property": ["r²SCAN+rVV10 single point with band energies, 5 runs (12 atoms, 24 k-points): from 10 s (bands at 87 k-points) to 27 s (bands at 50 k-points) on 16 vCPUs (Intel Xeon), summing to 1.7 min.", "r²SCAN+rVV10 single point with band energies (12 atoms, 24 k-points, bands at 1 k-point): 12 s on 4 vCPUs (Intel Xeon).", "BoltzTraP2, band interpolation and Boltzmann transport (12 atoms, 2 bands, 322 irreducible k-points): 5 s on 4 vCPUs (AMD EPYC).", "Together these used 28 vCPU-minutes."]}}